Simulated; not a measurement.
{"formula": "Co9S8", "space_group": "Fm-3m", "property": "phonon-limited electrical resistivity", "method": {"name": "An attempt at harmonic phonons and their coupling to each spin's electrons by linear response in PBEsol, without spin–orbit coupling", "program": "dft", "known_error": "It leaves out magnons and disorder of the spins, and in our tests it gave 0.24 to 0.79 times the measured resistivities of seven magnets that are ordered at 300 K, and Fe's current a polarisation of 21%, against 77% measured in a film (arXiv:2412.20531)."}, "notes": ["It's in PBEsol since we don't run r²SCAN's linear response on magnets.", "The remaining notes are on the crystal's structure and ground state.", "r²SCAN puts the magnetic metals Cr, Fe and Co too low in energy beside many of their compounds, so this crystal's energy above the hull may be too high."], "caution": "The crystal's structure or ground state is in some doubt; see the notes after the results.", "values": {"resistivity_300K_microohm_cm": null}, "structure": {"cell": {"a": 9.724}, "sites": [["Co", "4a", 0, 0, 0], ["Co", "32f", 0.3738, 0.3738, 0.3738], ["S", "8c", 0.25, 0.25, 0.25], ["S", "24e", 0.2387, 0, 0]], "relaxed_in": "r²SCAN", "starting_structure": "a measured one from the Crystallography Open Database"}, "ground_state": {"method": "r²SCAN", "program": "dft", "energy_above_hull_meV_per_atom": 50, "magnetic_order": "antiferromagnetic", "kind_of_order_is_decided_in_this_method": false}, "notes_on_the_results": {"notes": ["No value is given. PBEsol loses its moments, so the response would be of another state than the ground state's. Either state may be the real one.", "The remaining notes are on the crystal's structure and ground state.", "Its volume ends 6% smaller than in the measured structure from which it began, which is beyond the usual error.", "An atom of Co has a shortest bond of 2.32 Å, against 2.48 in the starting structure. So it may have ended in a lower spin state than the real crystal's, and then the structure, moments and gap aren't the real one's.", "Learned potentials relaxed some other structures of this formula and put them higher, and DFT didn't calculate them, so one may still be lower.", "The magnetic order is undecided, since the lowest states are too close to rank with confidence. DFT often gives a metal weak moments that the real one lacks, so this one's may not be real."]}, "run_times": {"this_property": ["PBEsol single point (17 atoms, 75 k-points, spin-polarised): 30 s on 4 vCPUs (Intel Xeon).", "PBEsol relaxation, 3 runs (17 atoms): from 10 s (200 k-points, 6 steps) to 20 s (400 k-points, spin-polarised, 2 steps) on 16 vCPUs (AMD EPYC), summing to 41 s.", "Together these used 13 vCPU-minutes."]}}